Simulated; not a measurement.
{"formula": "Ge2SeS", "space_group": "Pmc2_1", "property": "band gap", "method": {"name": "HSE06, without phonons or spin–orbit coupling, but for the values that name the coupling", "program": "dft", "known_error": "In our tests on 150 semiconductors to which it gave 1 to 4 eV, HSE06 missed the measured gap by 0.3 eV on average, and was up to about 1 eV too narrow in ionic ones."}, "notes": ["Coordinates of k are in the reciprocal axes of the conventional cell."], "structure": {"cell": {"a": 3.703, "b": 4.499, "c": 10.748}, "sites": [["Ge", "2a", 0, 0.1086, 0], ["Ge", "2b", 0.5, 0.3558, 0.2485], ["Se", "2a", 0, 0.2617, 0.7685], ["S", "2b", 0.5, 0.2392, 0.4682]], "relaxed_in": "r²SCAN+rVV10", "starting_structure": "a calculated one from the Materials Project"}, "values": {"band_gap_eV": 1.55, "gap_type": "indirect", "valence_top_at": "zone-boundary point k = (0, 0.5, 0)", "conduction_bottom_at": "Γ", "least_direct_gap_eV": 1.61, "least_direct_gap_at": "Γ", "band_gap_with_spin_orbit_eV": 1.54}, "measured": ["Measured on Ge2SeS (alloy, Pnma): band gap 1.28 eV (optical absorption).", "Measured on Ge2SeS (alloy, Pnma): smallest direct gap 1.38 eV (polarised absorption and photoreflectance)."], "ground_state": {"method": "r²SCAN+rVV10", "program": "dft", "energy_above_hull_meV_per_atom": 31, "band_gap_eV": 1.24, "magnetic_order": "none"}, "notes_on_the_results": {"notes": ["The gap with spin–orbit coupling is HSE06's, less the 0.01 eV that the coupling takes from the gap in r²SCAN on this structure."]}, "run_times": {"this_property": ["HSE06 single point with band energies (8 atoms, 96 k-points, bands at 4 k-points): 2.5 min on 16 vCPUs (Intel Xeon).", "r²SCAN single point, 2 runs (8 atoms): 4 s (60 k-points) and 17 s (210 k-points) on 4 vCPUs.", "r²SCAN single point with band energies, 4 runs (8 atoms, 60 k-points): from 5 s (bands at 5 k-points) to 25 s (bands at 84 k-points) on 4 vCPUs, summing to 45 s.", "r²SCAN+SOC single point with band energies (8 atoms, 60 k-points, with a search for the band edges): 3.1 min on 16 vCPUs (Intel Xeon).", "Together these used 94 vCPU-minutes.", "Of these, the runs added for a study of the band edges with spin–orbit coupling used 55 vCPU-minutes."]}}